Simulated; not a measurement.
{"formula": "PtTi2Se6", "space_group": "C2/m", "property": "plasma frequency and Fermi velocity", "method": {"name": "r²SCAN+rVV10", "program": "The DFT code and BoltzTraP2 26.3.1", "known_error": "In our tests on 28 metals, its plasma frequencies missed the measured ones by 13% in the median and were mostly too high, most of all in the magnets Fe and FeSn, at 1.7 and 2.6 times the measured."}, "notes": ["BoltzTraP2 interpolated the bands from 2118 irreducible k-points. The sums over the Fermi surface are at 300 K, without spin–orbit coupling. The plasma frequency is Drude's, unscreened. All electrons are taken to have one mean free path λ, which isn't calculated. Correlations that make electrons heavier are left out."], "caution": "Some of these results are doubtful; see the notes after them.", "structure": {"cell": {"a": 15.911, "b": 3.608, "c": 7.442, "beta": 107.48}, "sites": [["Pt", "2a", 0, 0, 0], ["Ti", "4i", 0.3313, 0, 0.6705], ["Se", "4i", 0.1663, 0, 0.0839], ["Se", "4i", 0.1642, 0, 0.5714], ["Se", "4i", 0.4995, 0, 0.7646]], "relaxed_in": "r²SCAN+rVV10", "starting_structure": "a calculated one from the Alexandria database"}, "values": {"plasma_frequency_eV": 0.46, "rms_fermi_velocity_1e5_m_per_s": 1.95, "resistivity_times_mean_free_path_1e-16_ohm_m2": 495, "lowest_plasma_frequency_eV": 0.2, "highest_plasma_frequency_eV": 0.58, "resistivity_times_mean_free_path_along_best_axis_1e-16_ohm_m2": 314, "resistivity_times_mean_free_path_along_worst_axis_1e-16_ohm_m2": null}, "ground_state": {"method": "r²SCAN+rVV10", "program": "dft", "energy_above_hull_meV_per_atom": 48, "magnetic_order": "none"}, "notes_on_the_results": {"notes": ["The plasma frequency is 0.58 eV along b, 0.51 at 30° from the normal to the ab plane and 0.20 at 8° from [10−1], with a root mean square of 0.46. On their own k-mesh, these sums have 0.048 states per eV and atom at the Fermi level.", "The resistivity times λ is 314 × 10⁻¹⁶ Ω m² along b, 427 at 25° from the normal to the ab plane and 1900 at 4° from [10−1], with a harmonic mean of 495. A product of over 999 isn't given as a value, since it is only rough, and the k-mesh's noise can make it far too low.", "In this method it has few carriers, whose number rests on a slight overlap of the bands, so these figures are only rough.", "The remaining notes are on the crystal's structure and ground state.", "The ground state's bands, in r²SCAN+rVV10, touch or overlap only slightly, and that functional can close a real gap."]}, "run_times": {"this_property": ["r²SCAN+rVV10 single point with band energies, 8 runs (9 atoms, 240 k-points): from 11 s (bands at 112 k-points) to 27 s (bands at 1,059 k-points) on 16 vCPUs (AMD EPYC), summing to 2.5 min.", "BoltzTraP2, band interpolation and Boltzmann transport, 4 runs (9 atoms, 6 bands): from 3 s (112 irreducible k-points) to 22 s (2,118 irreducible k-points) on 4 vCPUs (AMD EPYC), summing to 33 s.", "Together these used 42 vCPU-minutes."]}}